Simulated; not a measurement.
{"material": "Pbcn W₂C(010) on P6/mmm FeSn(10-10)", "family": "joints between two conductors", "design": {"substrate": "FeSn", "film": "W2C", "fit": 1}, "method": "One abrupt interface between two stoichiometric slabs in vacuum, at 0 K, with the film strained to the substrate. Indices are on the axes of each space group's standard setting. Each crystal was relaxed beforehand in r²SCAN+rVV10 in VASP. The learned potential PET-MAD ranked its faces and endings, and with D3 chose the arrangement, and but for magnetic metals and some other magnets set the film's thinning and inner displacements and each slab's far face, which DFT holds as they are. r²SCAN+rVV10 in our DFT code (PAW, 480 eV, dipole correction) relaxed up to 6 Å on each side of the interface, and the same atoms of each slab alone, for up to three pairs of endings. The values are those of the pair with the highest work of separation less the cost of its two cuts, which is the potential's less what the bare slabs gain in DFT.", "check_against_measurements": {"summary": "The works were compared with published values for 30 pairs. The 6 pairs of solid elements, whose values rest on estimated surface energies, were 0.27 J/m² off (root mean square), but the 24 of a metal on a carbide, nitride or boride, mostly measured as liquid drops and then raised by 28% (the median by which the solid metals' calculated surface energies exceed their liquids' measured surface tensions), were 1.3 J/m² too high on average, and their differences hardly beat predicting none (1.15 against 1.26 J/m²). The work functions of 41 faces, nearly all of elements, were 0.31 eV off, and 0.11 eV too low on average. Works between other compounds, and the distance, are unchecked. About a fifth of the library was added after this comparison: most of its magnets, ordered alloys and semimetals, every crystal of over 24 atoms, and those with Pr, Nd or a noble gas.", "properties": {"work of separation": {"bar": "missed, with an error in a change of 1.18 J/m², against a bar of 0.45 and 1.44 for predicting no change", "least_change_taken_as_resolved": "1.45 J/m²"}, "contact potential": {"bar": "missed, with an error in a change of 0.41 eV, against a bar of 0.30 and 0.82 for predicting no change", "least_change_taken_as_resolved": "0.45 eV"}}}, "warnings": ["r²SCAN often makes a magnetic metal's moments too large, as it may FeSn's.", "Nothing tests how far the two crystals would react in time, or whether this interface could be grown. Other faces, endings or oxygen contents can give very different values."], "substrate": {"formula": "FeSn", "space_group": "P6/mmm", "lattice_lengths_A": [5.29, 5.29, 4.48], "face": "(10-10)", "cells_in_the_ending": 1, "outer_planes_before_relaxing": "Sn, Fe₂ at 0.8 Å, Sn at 1.5 Å", "on_the_relaxed_bare_face": "each element's outermost atom lies at a depth of 0.0 Å for Sn and 0.9 Å for Fe", "bare_work_function_eV": 4.3}, "film": {"formula": "W2C", "space_group": "Pbcn", "lattice_lengths_A": [4.705, 6.063, 5.194], "face": "(010)", "cells_in_the_ending": 1, "outer_planes_before_relaxing": "W₂C, W₂C at 1.6 Å", "on_the_relaxed_bare_face": "each element's outermost atom lies at a depth of 0.0 Å for C and 0.3 Å for W", "note": "The lattice lengths are the unstrained crystal's, and the bare levels the strained film's.", "bare_work_function_eV": 4.82}, "fit": "1 cell of W₂C(010) on 1 of FeSn(10-10), with [100] along [0001], in 23.7 Å² and 42 atoms; the film is strained by +1.8% and −4.8% in the plane and +2.0% along its normal", "values": {"work_of_separation_J_per_m2": 3.63, "shortest_distance_across_A": 2.04, "contact_potential_eV": 0.52}, "standard_errors": {}, "definitions": {"work_of_separation_J_per_m2": "The energy to part the interface into two relaxed slabs, with the film still strained.", "shortest_distance_across_A": "The shortest distance between an atom of the substrate and one of the film.", "contact_potential_eV": "The film's work function less the substrate's, on the bare faces that join."}, "search": ["the learned potential PET-MAD, with D3's dispersion, relaxed 32 placings of 4 pairs of endings, and has a work of separation of 4.21 J/m² for this one", "FeSn ends, before relaxing and in one cell of its face, in Sn, Fe₂ at 0.8 Å, Sn at 1.5 Å", "W₂C ends, before relaxing and in one cell of its face, in W₂C, W₂C at 1.6 Å", "the potential has no spin, and was given Cr in place of Fe", "in the search, magnetic FeSn kept its bulk's structure throughout"], "other_endings": ["in the same DFT with FeSn ending in FeSn, Sn at 1.5 Å, Fe₂ at 2.3 Å, which ranks 0.15 J/m² behind: contact potential +0.37 eV and work of separation 3.38 J/m², with a bare work function of 4.45 eV for FeSn and W–Fe nearest across (its joined cell's furthest atom, of Sn, moved 0.25 Å)", "in the same DFT with W₂C ending in W₂C, W₂C at 1.5 Å, which ranks 0.20 J/m² behind: contact potential +0.23 eV and work of separation 3.47 J/m², with a bare work function of 4.53 eV for W₂C and C–Fe nearest across (its joined cell's furthest atom, of Sn, moved 0.32 Å)"], "bonding": "shortest distance across 2.04 Å (C–Fe, the film's atom first); contacts within 1.17 times their covalent radii and 0.7 Å of both atoms' shortest: C–Fe 4.2 per nm² at 2.04 Å, W–Fe 8.4 per nm² at 2.60–2.94 Å, W–Sn 21.1 per nm² at 2.75–3.33 Å", "magnetism": ["bulk FeSn is ferromagnetic, with 2.5 µB on Fe and 2.4 µB for each formula unit, which came lowest from 10 collinear starts in VASP's r²SCAN before it was relaxed, by 7 meV for each magnetic atom; longer and non-collinear orders weren't tried, and the real crystal's may differ", "in our DFT code's spheres, which differ from VASP's, its magnetic atoms nearest the interface have 2.5 µB on Fe, against 2.7 µB on Fe at the bare face; inside the slab they have 2.5 to 2.6 µB on Fe", "with spins started as in the bulk, the joined cell has 21.6 µB, and its parts 21.8"], "moments_of_the_structures_atoms_bohr_magnetons": [2.89, -0.12, -0.06, 2.56, 2.56, -0.06, 2.6, -0.09, -0.06, 2.56, 2.53, -0.06, 2.5, -0.08, -0.05, 2.47, 2.47, -0.03, 0.0, 0.02, 0.02, 0.01, 0.01, 0.0, -0.0, 0.0, 0.0, 0.0, 0.0, 0.0, 0.0, -0.0, -0.0, -0.01, 0.01, 0.0, -0.0, -0.01, -0.01, -0.0, -0.02, -0.01], "structure": {"cell_A": [[4.48, 0.0, 0.0], [0.0, 5.29, 0.0], [0.0, 0.0, 38.4]], "symbols": "Fe Sn Sn Fe Fe Sn Fe Sn Sn Fe Fe Sn Fe Sn Sn Fe Fe Sn C W W W W C C W W W W C C W W W W C C W W W W C", "substrate_atoms": 18, "positions_from_the_learned_potential_A": [[0.0, 5.29, 6.89], [0.0, 2.64, 6.89], [2.24, 0.0, 8.42], [0.0, 1.32, 9.18], [0.0, 3.97, 9.18], [2.24, 2.64, 9.94], [0.0, 2.64, 11.47], [0.0, 5.29, 11.47], [2.24, 2.64, 13.0], [0.0, 3.97, 13.76], [0.0, 1.32, 13.76], [2.24, 5.29, 14.53], [0.0, 5.29, 16.05], [0.0, 2.64, 16.05], [2.24, 0.0, 17.58], [0.0, 1.32, 18.34], [0.0, 3.97, 18.34], [2.24, 2.64, 19.11], [0.75, 4.11, 31.51], [4.28, 0.56, 31.24], [1.7, 2.38, 31.24], [4.13, 3.21, 29.83], [1.85, 5.01, 29.83], [2.99, 1.47, 29.84], [2.99, 4.12, 28.29], [1.85, 2.36, 28.29], [4.14, 0.58, 28.29], [1.9, 5.0, 26.74], [4.08, 3.23, 26.74], [0.75, 1.47, 26.73], [0.76, 4.12, 25.22], [4.09, 0.57, 25.21], [1.89, 2.36, 25.2], [4.13, 3.22, 23.68], [1.85, 5.0, 23.63], [2.99, 1.47, 23.67], [3.0, 4.13, 22.09], [1.9, 2.33, 22.11], [4.16, 0.57, 22.18], [1.77, 5.03, 20.58], [4.29, 3.22, 20.73], [0.63, 1.38, 20.47]], "relaxed_positions_A": [[0.0, 5.29, 6.89], [0.0, 2.64, 6.89], [2.24, 0.0, 8.42], [0.0, 1.32, 9.18], [0.0, 3.97, 9.18], [2.24, 2.64, 9.94], [0.0, 2.64, 11.47], [0.0, 5.29, 11.47], [2.24, 2.64, 13.0], [0.0, 3.97, 13.76], [0.0, 1.32, 13.76], [2.25, 5.29, 14.49], [0.03, 5.29, 16.0], [-0.0, 2.63, 16.08], [2.29, 0.06, 17.51], [0.04, 1.29, 18.55], [0.07, 4.09, 18.28], [2.25, 2.69, 18.85], [0.74, 4.1, 31.51], [4.26, 0.54, 31.23], [1.69, 2.36, 31.23], [4.11, 3.19, 29.83], [1.84, 4.99, 29.83], [2.97, 1.45, 29.83], [2.98, 4.1, 28.29], [1.83, 2.34, 28.28], [4.12, 0.56, 28.28], [1.88, 4.98, 26.74], [4.07, 3.21, 26.74], [0.74, 1.45, 26.72], [0.74, 4.09, 25.22], [4.08, 0.55, 25.2], [1.88, 2.35, 25.21], [4.12, 3.2, 23.65], [1.83, 4.98, 23.63], [2.97, 1.44, 23.65], [2.96, 4.11, 22.07], [1.84, 2.33, 22.13], [4.13, 0.53, 22.18], [1.71, 4.96, 20.56], [4.23, 3.19, 20.69], [0.66, 1.38, 20.5]], "largest_force_eV_per_A": 0.05}, "notes_on_the_results": {"warnings": ["Real FeSn is an antiferromagnet, whose ferromagnetic layers alternate in direction."]}, "run_times": ["structure search with the learned potential PET-MAD and D3 (42 atoms): 116 s on 16 vCPUs (AMD EPYC).", "r²SCAN+rVV10 relaxation of a slab in our DFT code, 7 runs (18 to 42 atoms): 29 to 559 s each on 16 vCPUs (AMD EPYC, Intel Xeon).", "r²SCAN+rVV10 single point of a slab in our DFT code, 7 runs (18 to 42 atoms): 14 to 396 s each on 16 vCPUs (AMD EPYC, Intel Xeon)."]}